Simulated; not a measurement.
{"formula": "Ba3Co4Ge4", "space_group": "I-43m", "property": "orbital make-up of the electronic states", "method": {"name": "r²SCAN, with Löwdin's projections of the states", "program": "our DFT code", "known_error": "In our tests on 61 crystals, our DFT code and VASP agreed within 0.05 eV on a centre and 1 point on a share nine times in ten, but another choice of orbitals often changes a share by 10 to 60% of itself, and typically moves a centre by 0.1 eV, or by 0.3 for an early metal's d and 0.7 for a metal's p."}, "notes": ["Our DFT code projects the states on free atoms' orbitals, made orthogonal by Löwdin's method, and our own script averages over energy, so counts and shares are approximate.", "A shell's centre is the mean energy of the middle 80% of its filled states, over all its element's atoms, and its marks are the means around their 10% and 90% points. Its count includes its share of the bonds, so a formally empty shell has one too.", "Energies are from the Fermi level, and states are counted down to −12 eV, or −17 for Ba 5p, Ge 4s and Ge 4p. A shell may have gaps between its marks, so its centre is a mean and needn't be a level. Weight in a distant band can pull a mark far out, and the centre too.", "Densities of states are of both spins, and are converged to about 5%, except beside narrow peaks and in dips. Those at the Fermi level are averaged over about 0.1 eV, so beside a steep edge they take in its tail.", "The rest of the states lies in shells that aren't named, such as most elements' outer s, or in no orbital, as between the atoms. Most metals' empty p shells aren't projected on, so their neighbours' counts and shares take in part of that weight.", "The empty d shell of Ba is projected on for the shares, and not for the counts.", "The d shell of Ba is wide enough to take in part of the neighbours' states, so its weight at the Fermi level can be too high.", "These states are calculated without spin–orbit coupling, which would split Ba 5p.", "The remaining notes are on the crystal's structure and ground state.", "r²SCAN puts the magnetic metals Cr, Fe and Co too low in energy beside many of their compounds, so one that has been made can seem unstable, most of all where that element is among its competing phases.", "r²SCAN can give a metal moments that are too large, or that the real one lacks, and can choose the wrong order."], "caution": "The crystal's structure or ground state is in some doubt; see the notes after the results.", "values": {"filled_shells": {"Ba 5p": {"electrons_per_atom": 5.9, "centre_eV": -13.46, "lower_mark_eV": -13.9, "upper_mark_eV": -12.0}, "Co 3d": {"electrons_per_atom": 7.9, "centre_eV": -1.92, "lower_mark_eV": -3.5, "upper_mark_eV": -0.5}, "Ge 4s": {"electrons_per_atom": 1.6, "centre_eV": -8.4, "lower_mark_eV": -9.9, "upper_mark_eV": -5.4}, "Ge 4p": {"electrons_per_atom": 3.5, "centre_eV": -2.35, "lower_mark_eV": -5.3, "upper_mark_eV": -0.6}}, "states_at_the_fermi_level_per_eV_per_atom": 0.45, "mean_states_per_eV_per_atom_in_ranges_from_the_fermi_level": {"−1.5 to 0 eV": 1.11, "−0.3 to 0 eV": 0.61, "0 to 0.3 eV": 0.45, "0 to 1.5 eV": 0.63}, "shares_at_the_fermi_level_percent": {"Co 3d": 58, "Ge 4p": 19, "Ba 5d": 14, "Ge 4s": 2, "the rest": 6}, "states_at_the_fermi_level_per_eV_per_atom_of_its_element": {"Ba 5d": 0.23, "Co 3d": 0.72, "Ge 4s": 0.027, "Ge 4p": 0.24}}, "structure": {"cell": {"a": 7.764}, "sites": [["Ba", "6b", 0, 0.5, 0.5], ["Co", "8c", 0.1178, 0.1178, 0.1178], ["Ge", "8c", 0.3143, 0.3143, 0.3143]], "relaxed_in": "r²SCAN", "starting_structure": "a calculated one from the Alexandria database"}, "ground_state": {"method": "r²SCAN", "program": "our DFT code", "energy_above_hull_meV_per_atom": 222, "magnetic_order": "ferrimagnetic", "kind_of_order_is_decided_in_this_method": false}, "notes_on_the_results": {"notes": ["Within 1.5 eV of the Fermi level the density of states, per eV and atom and averaged over about 0.1 eV, is highest (1.50) at −1.40 eV. Within 1.5 eV of the Fermi level it is lowest (0.34) at +0.65 eV.", "The remaining notes are on the crystal's structure and ground state.", "The magnetic order is undecided, since the lowest states are too close to rank with confidence.", "In its magnetic order, a distortion shifts atoms by up to 0.10 Å, which is averaged out in the structure that is given."]}, "run_times": {"this_property": ["Our DFT code, r²SCAN single point with density of states, 2 runs (11 atoms, 7×7×7 k-mesh, 12×12×12 k-mesh for the density of states, spin-polarised): 3.0 to 4.3 min each on 16 vCPUs (Intel Xeon).", "Of these, the runs added for the analysis of the shells (methods run: r²SCAN) used 48 vCPU-minutes.", "Of these, the runs added for the analysis of the Fermi level (methods run: r²SCAN) used 69 vCPU-minutes.", "A calculation may also rest on runs that weren't added for it."]}}